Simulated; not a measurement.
{"formula": "Ag4SiSe4", "space_group": "Cm", "property": "orbital make-up of the electronic states", "method": {"name": "r²SCAN, with Löwdin's projections of the states", "program": "our DFT code", "known_error": "In our tests on 61 crystals, our DFT code and VASP agreed within 0.05 eV on a centre and 1 point on a share nine times in ten, but another choice of orbitals often changes a share by 10 to 60% of itself, and typically moves a centre by 0.1 eV, or by 0.3 for an early metal's d and 0.7 for a metal's p."}, "notes": ["Our DFT code projects the states on free atoms' orbitals, made orthogonal by Löwdin's method, and our own script averages over energy, so counts and shares are approximate.", "A shell's centre is the mean energy of the middle 80% of its filled states, over all its element's atoms, and its marks are the means around their 10% and 90% points. Its count includes its share of the bonds, so a formally empty shell has one too.", "Energies are from the valence-band top, and states are counted down to −12 eV, or −17 for Si 3p and Se 4p. A shell may have gaps between its marks, so its centre is a mean and needn't be a level. Weight in a distant band can pull a mark far out, and the centre too.", "The shares of the highest filled and the lowest empty state are means over any states that are degenerate with them. Those within 0.3 eV can differ, since a flatter band nearby can outweigh that state.", "These states are calculated without spin–orbit coupling, which would split Se 4p.", "The remaining notes are on the crystal's structure and ground state.", "r²SCAN puts Cu's and Ag's filled d levels too high, so such a compound's gap is typically 0.6 to 1.1 eV too narrow, and can close."], "caution": "Some of these results are doubtful; see the notes after them.", "structure": {"cell": {"a": 9.113, "b": 9.029, "c": 6.656, "beta": 131.39}, "sites": [["Ag", "2a", 0, 0, 0], ["Ag", "2a", 0.2468, 0, 0.5721], ["Ag", "4b", 0.3015, 0.2133, 0.3019], ["Si", "2a", 0.5915, 0, 0.2852], ["Se", "2a", 0.5701, 0, 0.6115], ["Se", "2a", 0.9228, 0, 0.5276], ["Se", "4b", 0.4251, 0.2002, 0.0069]], "relaxed_in": "r²SCAN", "starting_structure": "a calculated one from the Alexandria database"}, "values": {"filled_shells": {"Ag 4d": {"electrons_per_atom": 9.9, "centre_eV": -3.75, "lower_mark_eV": -4.9, "upper_mark_eV": -2.4}, "Si 3p": {"electrons_per_atom": 2.3, "centre_eV": null, "lower_mark_eV": null, "upper_mark_eV": -2.4}, "Se 4p": {"electrons_per_atom": 4.7, "centre_eV": -2.92, "lower_mark_eV": -5.8, "upper_mark_eV": -0.6}}, "shares_within_0.3_eV_of_the_valence_band_top_percent": {"Se 4p": 75, "Ag 4d": 22, "the rest": 3}, "shares_within_0.3_eV_of_the_conduction_band_bottom_percent": {"Se 4p": 28, "Ag 4d": 10, "Si 3p": 1, "the rest": 62}, "shares_of_the_highest_filled_state_percent": {"Se 4p": 76, "Ag 4d": 22, "Si 3p": 1, "the rest": 1}, "shares_of_the_lowest_empty_state_percent": {"Se 4p": 26, "Ag 4d": 12, "the rest": 62}}, "ground_state": {"method": "r²SCAN", "program": "our DFT code", "energy_above_hull_meV_per_atom": 76, "magnetic_order": "none"}, "notes_on_the_results": {"notes": ["Part of Si 3p lies far down, among the s bands, which pull its lower mark down to −13.3 eV, and can pull its centre too, which comes out at −6.63 eV, so neither is given as a value.", "The rest of the states lies in shells that aren't named, such as most elements' outer s, or in no orbital, as between the atoms. At the conduction-band bottom it is so large that the named shells are a poor description. Most metals' empty p shells aren't projected on, so their neighbours' counts and shares take in part of that weight."]}, "run_times": {"this_property": ["Our DFT code, r²SCAN single point with density of states (9 atoms, 6×6×6 k-mesh, 1,100-point k-mesh for the density of states): 48 s on 16 vCPUs (AMD EPYC)."]}}